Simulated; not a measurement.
{"subject": "Segregation of O as an interstitial to the coincidence interface of B20 CoSi(001) with Ti-terminated TiN(111)", "series": ["Guests as interstitials at the coincidence interface of B20 CoSi(001) with Ti-terminated TiN(111), in which the guest changes", "O as an interstitial at the interfaces of CoSi (B20), in which the other material or the faces that meet changes"], "method": "Plane-wave PAW r²SCAN, at a cutoff of 540 eV, with no spin–orbit coupling, zero-point energy or entropy. The periodic cell has 249 sites and one guest for every 1.15 nm² of the interface, 8.8 Å from its images. Its size is fixed, and its second interface, whose atoms are held, is 13.7 Å away across the CoSi. The learned potential PET-MAD proposed forms at the interface from 66 starts. r²SCAN relaxed 6 of those forms, mostly the likeliest to be lowest. The perfect crystal, in a cell of 128 sites, was searched likewise. Throughout, the perfect crystal included, the guest is an added atom. It may prefer another sort of site, which isn't compared here. A guest beside a vacancy wasn't tried, and a large one may lie lower there. Nor was it tried on the sites of the TiN or inside that, where it may lie lower. Relaxations ran to 0.015 eV/Å, looser than the program's default, on 3 k-points with a Gaussian smearing of 0.25 eV. Each energy is a single point on 22 k-points, at a smearing of 0.15 eV, with a search for lower electronic states, extrapolated to no smearing. In those the program solves a few k-points and interpolates to the rest, which isn't its default, and the search's trials take a coarser mesh. The other cells' meshes are about as dense. The other methods are such single points on r²SCAN's lowest structures, scaled to their own volume of CoSi: PBEsol (510 eV, lengths × 1.0007) and RPBE (510 eV, lengths × 1.0174). Neighbours are an element's atoms up to 1.25 times as far as its nearest. A segregation energy is a form's energy less that of the guest's lowest form in the perfect crystal, so a negative one means that the interface binds it. Whether the guest would dissolve or precipitate isn't tested.", "known_errors": "In our tests on 6 cases at interfaces, twice the area moved the lowest segregation energy by 0.04 eV on average (8% of the mean size, and at most 0.11 eV), and the change in the work of separation by 0.07 eV on average (8% of the mean size, and at most 0.18 eV). Harder searches on other potentials found a form over 0.05 eV lower, in the bulk or at the interface, in none of 20 random cases, and on the faces in 4 of 20. None of those tests had a compound wire or SiO2. An added guest in a conducting compound has many forms. ", "lab_check": "Too few measurements could be compared to pass or fail our segregation energies at interfaces. Against the only one, a loosely measured enthalpy at Al's interface with Al₂O₃, r²SCAN bound the guest too weakly, by 57% of the measured size.", "clean_interface": {"method": "r²SCAN", "surface_cells_of_wire_and_partner": [6, 15], "angle_between_their_shortest_lattice_vectors_deg": 0.0, "wire_strain_percent": 0, "partner_principal_strains_percent": [1.5, -2.4], "wire_thickness_A": 13.7, "partner_thickness_A": 9.4, "wire_atoms_in_a_full_layer": 24, "wire_atoms_added_at_the_interface": 0, "wires_outer_layers": [{"atoms": 24, "spacing_from_the_partners_first_layer_A": 2.4}], "pairs_across_the_interface": {"Co-N": {"shortest_A": 3.25}, "Co-Ti": {"shortest_A": 2.31, "within_3.43_A": {"pairs_per_nm2": 25.2, "mean_A": 2.88}}, "Si-N": {"shortest_A": 3.25}, "Si-Ti": {"shortest_A": 2.39, "within_3.25_A": {"pairs_per_nm2": 22.6, "mean_A": 2.79}}}, "work_of_separation_J_m2": 3.92, "work_of_parting_one_layer_within_the_wire_J_m2": 3.14, "doubts": ["Some of these results are doubtful; see the notes after them."], "found_by": "learned potentials' searches over translations and the number of the wire's formula units, with the lowest forms relaxed in r²SCAN. The orientation and termination were chosen, and the interface was kept sharp.", "notes_on_the_results": {"doubts": ["It has an electronic state 0.20 eV a cell below the one in which it was relaxed."]}}, "doubts": ["Some of these results are doubtful; see the notes after them."], "in_the_perfect_crystal": [{"form": "interstitial", "r²SCAN": {"nearest_site_of_the_clean_cell_A": 1.38, "guest_to_neighbours_A": {"Si": [1.7, 1.72], "Co": [1.83, 1.87]}, "guest_Voronoi_volume_A3": 7.9, "largest_move_of_the_host_A": 0.35, "guest_Bader_charge_e": -1.62}}], "at_the_interface": [{"form": "interstitial, on the plane", "such_places_per_nm2": 0.87, "r²SCAN": {"nearest_site_of_the_clean_cell_A": 1.52, "guest_to_neighbours_A": {"Si": [1.73], "Ti": [2.01, 2.01, 2.04], "Co": [2.32]}, "guest_Voronoi_volume_A3": 9.7, "largest_move_of_the_host_A": 0.23, "guest_Bader_charge_e": -1.53, "segregation_energy_eV": -4.0}}, {"form": "interstitial, 0.2 Å from the plane, towards the TiN", "such_places_per_nm2": 0.87, "r²SCAN": {"nearest_site_of_the_clean_cell_A": 1.77, "guest_to_neighbours_A": {"Co": [1.87], "Ti": [1.91, 1.95, 2.0], "N": [2.58, 2.7, 2.81]}, "guest_Voronoi_volume_A3": 9.5, "largest_move_of_the_host_A": 0.35, "guest_Bader_charge_e": -1.26, "segregation_energy_eV": -3.76}}, {"form": "interstitial, on the plane", "such_places_per_nm2": 0.87, "r²SCAN": {"nearest_site_of_the_clean_cell_A": 1.6, "guest_to_neighbours_A": {"Si": [1.76], "Co": [1.92], "Ti": [2.0, 2.02, 2.08]}, "guest_Voronoi_volume_A3": 8.9, "largest_move_of_the_host_A": 0.31, "guest_Bader_charge_e": -1.53, "segregation_energy_eV": -3.74}}, {"form": "interstitial, on the plane", "such_places_per_nm2": 0.87, "r²SCAN": {"nearest_site_of_the_clean_cell_A": 1.57, "guest_to_neighbours_A": {"Si": [1.74], "Ti": [2.02, 2.03, 2.12], "Co": [2.08]}, "guest_Voronoi_volume_A3": 9.2, "largest_move_of_the_host_A": 0.35, "guest_Bader_charge_e": -1.53, "segregation_energy_eV": -3.7}}, {"form": "interstitial, 0.2 Å from the plane, towards the TiN", "such_places_per_nm2": 0.87, "r²SCAN": {"nearest_site_of_the_clean_cell_A": 1.56, "guest_to_neighbours_A": {"Si": [1.78], "Ti": [1.91, 1.97, 2.07]}, "guest_Voronoi_volume_A3": 9.6, "largest_move_of_the_host_A": 0.25, "guest_Bader_charge_e": -1.48, "segregation_energy_eV": -3.55}}, {"form": "interstitial, on the plane", "such_places_per_nm2": 0.87, "r²SCAN": {"nearest_site_of_the_clean_cell_A": 1.74, "guest_to_neighbours_A": {"Si": [1.78], "Ti": [1.93, 1.95, 2.15]}, "guest_Voronoi_volume_A3": 9.7, "largest_move_of_the_host_A": 0.26, "guest_Bader_charge_e": -1.48, "segregation_energy_eV": -3.39}}], "lowest_form": {"segregation_energy_eV": {"r²SCAN": -4.0, "PBEsol": -3.98, "RPBE": -3.76}, "agreement": "The methods agree on the sign. In r²SCAN, PBEsol and RPBE the interface binds the guest. They span 0.24 eV, or 6% of the largest."}, "cohesion": {"method": "The cell is parted between its two materials by 13 Å of vacuum, with a dipole correction, and relaxed. The change in the work of separation is the guest's energy on the faces less that in its lowest form at the interface (Rice and Wang's measure), so a positive one strengthens it and a negative one embrittles it. This is ideal brittle parting, with no plasticity, and it matters only as far as the guest gathers there. r²SCAN relaxed 4 of the potential's forms on the faces. The two materials stay joined at the cell's second interface.", "lab_check": "This sort missed its lab check, of the sign of a guest's effect on adhesion. With the guest in the lowest form that counted on either face, r²SCAN (in some cases r²SCAN+rVV10) had the right sign in 12 of 13 cases where it lowers a measured adhesion, and in 6 of 11 where it raises one (3 of 11 before we found values on oxides' faces unsound, and stopped counting them). With the guest kept on the wire's face those were 9 of 13 and 9 of 11. Most of the measurements are loose, and a bare face can be far more reactive than a real one.", "doubts": ["Some of these results are doubtful; see the notes after them."], "with_the_guest_on_the_face_of_the_wire": {"form": "added, 1.0 Å beyond the outermost plane of the face of CoSi", "r²SCAN": {"guest_to_neighbours_A": {"Si": [1.73, 1.82], "Co": [2.0]}, "largest_move_of_the_host_A": 0.33, "guest_Bader_charge_e": -1.57, "change_in_work_function_eV": 0.1, "segregation_energy_eV": -4.05}, "change_in_work_of_separation_eV_per_guest": {"r²SCAN": -0.05, "PBEsol": -0.04, "RPBE": -0.19}, "at_this_coverage": {"r²SCAN": {"J_m2": -0.01, "percent_of_the_clean_work": -0.2}}, "agreement": "In RPBE it lowers the work of this parting, which isn't the easiest. In r²SCAN and PBEsol the value is within 0.05 eV of zero. They span 0.15 eV, or 79% of the largest."}, "with_the_guest_on_the_face_of_the_other_material": {"form": "added, 1.1 Å beyond the outermost plane of the face of TiN", "r²SCAN": {"guest_to_neighbours_A": {"Ti": [1.97, 1.97, 1.97]}, "largest_move_of_the_host_A": 0.11, "guest_Bader_charge_e": -1.28, "change_in_work_function_eV": -0.01, "segregation_energy_eV": -6.7}, "change_in_work_of_separation_eV_per_guest": {"r²SCAN": -2.7, "PBEsol": -2.66, "RPBE": -2.71}, "at_this_coverage": {"r²SCAN": {"J_m2": -0.38, "percent_of_the_clean_work": -9.6}}, "agreement": "The methods agree on the sign. In r²SCAN, PBEsol and RPBE it lowers the work of separation of the interface. They span 0.05 eV, or 2% of the largest."}, "notes_on_the_results": {"doubts": ["In r²SCAN, PBEsol and RPBE, on the faces, the cell without the guest is magnetic, and the guest can change its moments.", "The clean CoSi parts more easily within itself, so this isn't where the joint would break, and its own atoms may also gain by staying on the other face."]}}, "structure": {"about": "The lowest form at the interface, relaxed in r²SCAN, in Å, from the guest outwards. The interface is normal to z.", "cell": [[8.764, 0.0, 0.0], [-4.382, 13.147, 0.0], [-0.73, 0.115, 23.059]], "atoms": "O 0.00 0.00 0.00; Si 1.20 -0.02 -1.25; Ti -1.54 -0.87 0.95; Ti -0.07 1.82 0.86; Ti 1.42 -0.96 1.11; Co -1.09 -0.14 -2.04; N 1.40 0.89 2.13; N -1.52 0.89 2.11; N -0.08 -1.75 2.16; Si -0.18 -2.30 -1.74; Si -0.19 2.17 -1.99; Co 1.92 2.17 -1.14; Co 1.97 -2.23 -1.01; Co -2.21 2.15 -1.14; Si -3.14 0.00 -1.05; Ti -0.07 0.02 3.36; Co -2.30 -2.34 -0.97; Ti 2.87 1.72 0.99; Co 1.13 0.82 -3.29; Ti -0.06 -3.47 0.93; Ti -3.02 1.74 1.01; Co 3.38 -0.13 -1.80; N 2.88 -1.79 2.19; Si 2.04 -1.42 -3.24; N -2.99 -1.72 2.20; N -0.05 3.54 2.06; Si -2.44 -1.43 -3.21; Si -1.05 0.77 -4.11; Co -0.12 -1.38 -4.12; Ti 2.87 -0.01 3.36; Ti 1.40 2.63 3.30; Ti -1.50 2.66 3.27; Ti -2.99 0.00 3.35; Ti 1.39 -2.65 3.37; Ti 4.32 -0.96 0.94; Si 0.98 4.23 -1.28; Ti -1.50 -2.62 3.37; Ti 2.85 -3.52 0.96; Co -3.31 0.87 -3.18; Ti -3.00 -3.44 1.11; Ti -1.52 4.39 0.82; Ti 1.46 4.44 1.06; Si 1.20 -4.53 -1.07; N -0.06 1.76 4.55; N 1.39 -0.88 4.62; Si 2.02 2.98 -3.34; Co -1.10 4.28 -2.15; Co 1.14 -3.57 -3.18; N -1.51 -0.88 4.61; N 2.88 3.48 2.08; N -4.45 0.83 2.14; Co -1.04 -4.57 -1.85; Si 4.22 -2.37 -1.42; N 1.40 -4.34 2.18; N -1.53 -4.33 2.14; N -2.99 3.54 2.06; Si -2.43 2.97 -3.36; Co -0.15 3.03 -4.23; Si -4.55 2.13 -1.43; Si 3.37 0.79 -4.04; Si -3.17 4.24 -1.25; Si -1.03 -3.61 -3.99; Si 1.17 -0.05 -5.47; N 2.86 1.76 4.56; N -2.97 1.77 4.55; N -0.07 -3.51 4.63; Co 3.34 -4.55 -1.86; Ti 1.39 0.87 5.82; Co 4.24 -1.35 -4.10; Ti 4.30 -2.61 3.39; Ti -1.52 0.88 5.82; Ti -4.45 2.65 3.32; Ti -0.05 -1.76 5.91; Co 2.04 2.09 -5.46; Co 2.05 -2.29 -5.38; Ti -0.08 5.26 3.27; Ti -0.08 -5.24 3.34; Co 1.12 5.20 -3.33; Co -2.35 -2.29 -5.35; Ti -1.55 -6.03 0.93; Co -2.36 2.09 -5.45; Ti 1.40 -6.06 1.02; Si -3.23 -0.04 -5.45; Si 3.38 -3.59 -3.99; Ti -4.47 4.45 0.90; N 4.32 -0.88 4.61; Co -1.09 -0.09 -6.32; N 2.85 -3.52 4.62; N 1.39 4.40 4.55; N -1.52 4.40 4.53; N 4.31 -4.38 2.16; N -2.98 -3.51 4.63; Si -0.22 -2.24 -6.23; Co 2.02 6.26 -1.10; N -1.52 6.16 2.08; Si -0.22 2.15 -6.33; N 1.39 6.21 2.10; Si -0.17 6.45 -1.85; Si -1.03 5.18 -4.18; Ti 2.85 -1.74 5.87; Ti -0.04 3.50 5.80; Ti -2.98 -1.77 5.83; Co -2.29 6.35 -1.11; Ti 2.86 -5.26 3.34; Ti -2.98 5.26 3.27; Co -4.54 3.03 -4.20; Si 2.00 -5.80 -3.26; Co -3.30 5.24 -3.29; Co -0.15 -5.74 -4.13; N -0.05 0.00 7.08; Si 1.17 -4.42 -5.42; Si 1.17 4.34 -5.53; Co 3.31 -0.08 -6.32; Co -5.43 4.23 -1.94; Co 5.49 -3.56 -3.12; Si 5.58 -4.66 -1.05; Ti -4.43 0.88 5.80; Ti 2.85 3.52 5.80; Ti -2.99 3.50 5.75; Ti 1.38 -4.38 5.88; Ti -1.52 -4.37 5.88; Ti 4.31 -6.07 0.85; N 2.86 0.00 7.03; N -1.52 2.58 6.98; N -2.98 0.05 7.02; N 1.39 2.62 7.03; Si -3.23 4.35 -5.51; N 1.41 -2.62 7.13; N -4.44 4.40 4.54; N -1.53 -2.66 7.10; Co 1.10 0.83 -7.61; Co -1.09 4.29 -6.38; N 1.39 -6.13 4.58; Co -1.09 -4.47 -6.29; N -1.53 -6.13 4.58; Si 4.18 -2.23 -6.23; N -4.46 6.17 2.08; Si 1.98 -1.40 -7.60; Si -4.54 6.44 -1.64; Si -4.60 2.15 -6.31; Si -2.41 -1.41 -7.62; Co 4.25 -5.74 -4.13; Co -3.27 0.83 -7.61; Ti -1.56 -0.85 8.15; Co 3.31 -4.47 -6.29; Co 1.10 -3.55 -7.55; Ti -0.06 1.74 8.24; Ti 1.42 -0.86 8.31; Si 1.98 2.98 -7.70; Ti 5.78 -5.26 3.34; Ti 4.32 -4.39 5.87; Si -5.41 5.16 -4.09; Ti 1.38 6.13 5.82; Ti -5.90 5.27 3.30; Co -0.17 -1.34 -8.47; Si -1.05 0.79 -8.49; Ti -1.53 6.14 5.81; Si -2.41 2.97 -7.71; N -4.42 2.66 6.96; N 4.35 -2.59 7.07; Co 2.03 6.49 -5.42; N -0.07 5.21 7.01; Ti 2.90 1.82 8.06; N 4.32 -6.13 4.58; Co -2.36 6.50 -5.43; N -0.06 -5.27 7.07; Si 5.55 -4.42 -5.42; Ti -2.98 1.84 8.22; Ti -0.06 -3.50 8.34; Si -0.20 6.54 -6.29; Co -0.16 3.03 -8.58; Si 3.36 0.80 -8.47; Si -1.04 -3.60 -8.42; Si 6.40 -5.82 -3.25; N -2.99 5.26 7.00; Ti -1.54 4.32 8.04; N 2.85 -5.32 7.06; Ti 4.34 -0.83 8.18; Ti 2.92 -3.54 8.10; Co 1.11 5.21 -7.64; Ti 1.40 4.35 8.21; Co -5.46 4.29 -6.37; Ti -3.00 -3.55 8.25; Ti -4.44 6.14 5.81; Co 4.23 -1.34 -8.48; Si 3.36 -3.59 -8.40; Si 1.99 -5.80 -7.64; Co -3.28 5.21 -7.64; Si 1.14 -0.03 -9.83; Co 5.50 -3.55 -7.56; Si -1.03 5.16 -8.51; Si -4.59 6.53 -6.28; Co -4.54 3.03 -8.57; Co 2.05 -2.27 -9.70; Co 2.05 2.10 -9.83; Co -0.17 -5.76 -8.49; Co -2.35 -2.28 -9.73; Ti -4.45 4.40 8.20; Co -2.35 2.09 -9.85; Ti -1.52 -6.20 8.13; Si -1.70 0.89 10.19; Co -0.77 -1.27 10.29; Si -3.22 -0.04 -9.91; Ti 1.39 -6.19 8.30; N -5.91 5.22 6.98; N 5.77 -5.28 7.08; Si 2.49 0.84 10.27; Co -0.88 3.20 10.12; Si 1.16 -4.43 -9.74; Si -0.24 -2.21 -10.55; Co -1.12 -0.11 -10.75; Co 3.36 -1.31 10.28; Si 1.16 4.34 -9.94; Si -0.24 2.17 -10.72; Si -1.72 -3.37 10.40; Co 4.23 -5.75 -8.50; Si -3.11 -1.26 10.58; Co 0.36 0.97 11.12; Co 3.33 -0.07 -10.66; Ti 4.29 -6.23 8.23; Si 2.42 -3.37 10.43; Si 1.26 -1.29 11.11; Si -3.22 4.33 -9.93; Si 1.26 3.11 10.80; Si -5.41 5.15 -8.51; Si -3.12 3.22 10.59; Si 6.37 -5.79 -7.65; Co -1.11 -4.49 -10.63; Si 4.21 -2.23 -10.58; Co -4.00 0.97 10.89; Co -0.83 -5.48 10.26; Co -1.10 4.31 -10.80; Si -1.74 5.52 10.20; Co 0.35 -3.40 11.29; Si -4.56 2.15 -10.73; Co -5.36 3.10 10.13; Co 2.03 6.48 -9.80; Co 3.30 -4.45 -10.59; Co -2.34 6.48 -9.80; Co 3.47 -5.40 10.25; Si 5.54 -4.42 -9.84; Co 0.42 5.42 10.99; Si 1.28 -5.59 11.01; Co 4.79 -3.37 11.08; Si -0.21 -6.60 -10.66; Co -5.46 4.30 -10.76; Co -3.98 5.42 11.01; Si -6.12 5.40 10.22; Si 4.20 -6.58 -10.67; Si 5.67 -5.58 10.79"}, "notes_on_the_results": {"doubts": ["r²SCAN gives CoSi moments here that are probably that functional's error, and which have moved its values at such interfaces by up to about 30%. So the other methods are the better guide.", "In r²SCAN, in the perfect crystal, the final single point has forces of up to 0.46 eV/Å, so the form may lie somewhat lower.", "In r²SCAN, at the interface, the final single point has forces of up to 0.26 eV/Å, so the form may lie somewhat lower.", "In r²SCAN, at the interface, the cell without the guest is magnetic, which may be an artefact."]}, "run_times": ["relaxations with the learned potential PET-MAD, which propose the guest's sites, 3 runs (128 to 249 atoms): 240 to 750 s each on 16 vCPUs (AMD EPYC).", "r²SCAN relaxation, 2 runs (128 to 129 atoms): 108 to 183 s each on 8 vCPUs (AMD EPYC).", "r²SCAN single point, with a search for lower electronic states, in the DFT code, 10 runs (128 to 250 atoms): 33 to 392 s each on one H200.", "PBEsol stresses of the perfect crystal, for its lattice, in the DFT code (8 atoms): 11 s on 16 vCPUs (AMD EPYC).", "PBEsol single point, with a search for lower electronic states, in the DFT code, 7 runs (128 to 250 atoms): 22 to 92 s each on one H200.", "RPBE stresses of the perfect crystal, for its lattice, in the DFT code (8 atoms): 11 s on 16 vCPUs (AMD EPYC).", "RPBE single point, with a search for lower electronic states, in the DFT code, 4 runs (128 to 250 atoms): 27 to 93 s each on one H100.", "r²SCAN relaxation (249 atoms): 203 s on 16 vCPUs (AMD EPYC).", "r²SCAN relaxation, 9 runs (249 to 250 atoms): 14 to 77 s each on one H200.", "r²SCAN relaxation, 4 runs (250 atoms): 21 to 79 s each on one H100.", "r²SCAN single point, with a search for lower electronic states, in the DFT code, 2 runs (250 atoms): 115 to 118 s each on one H100.", "RPBE single point, with a search for lower electronic states, in the DFT code, 3 runs (249 to 250 atoms): 46 to 88 s each on one H200."]}